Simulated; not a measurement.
{"formula": "LaMgZn2", "space_group": "Fm-3m", "property": "surface energy and work function", "of": {"face": "(1 1 1)", "termination": "half a plane of Mg, with Zn at 1.02 Å beneath it as cut"}, "method": {"name": "r²SCAN on a slab", "program": "dft", "known_error": "In our r²SCAN tests, work functions were 0.2 eV too low on average and up to 0.7 (37 faces of 16 crystals), and five elements' mean surface energies within 21% of measurement; compounds' are untested."}, "notes": ["The surface stress is rough: in our test on one face of a metal, it went from 0.8 to 1.9 N/m with the mesh and the thickness.", "The cut leaves half of one plane on each side, and a face that ends in a whole plane can have very different values.", "The cut breaks 18.5 Mg–Zn (3.06 Å), 13.9 La–Mg (3.53 Å) and 9.3 La–Zn (3.06 Å) bonds per nm², for the two new faces together.", "The slab is bare and stoichiometric. A learned potential (PET-OMat) chose its cut and starting positions, from which r²SCAN relaxed it. A reconstruction may have been missed, and no other thickness was tried."], "structure": {"cell": {"a": 7.062}, "sites": [["La", "4a", 0, 0, 0], ["Mg", "4b", 0.5, 0.5, 0.5], ["Zn", "8c", 0.25, 0.25, 0.25]], "relaxed_in": "r²SCAN", "starting_structure": "a calculated one from the Alexandria database", "slab": {"atoms": 32, "thickness_A": 16.3, "surface_cell": {"a": 4.99, "b": 8.65, "gamma": 90.0}}}, "values": {"surface_energy_J_per_m2": 1.12, "work_function_eV": 3.69, "tensile_surface_stress_averaged_over_directions_N_per_m": 0.5, "outer_atoms_move_out_from_slab_middle_A": {"Mg": -0.25}}, "ground_state": {"method": "r²SCAN", "program": "dft", "energy_above_hull_meV_per_atom": 0, "magnetic_order": "none"}, "notes_on_the_results": {"notes": ["Another cut of this face gives 1.09 J/m², as the mean of its two sides.", "Another cut of this face gives 1.07 J/m², as the mean of its two sides."]}, "run_times": {"this_property": ["The learned potential PET-OMat, first guess at the structure, which DFT may not use (4 atoms): 9 s on 4 vCPUs (AMD EPYC).", "The learned potential PET-OMat, screening and relaxations of candidate slabs, 3 runs (at most 112 atoms): from 28 s (1 face) to 87 s (8 faces) on 16 vCPUs, summing to 2.5 min.", "r²SCAN relaxation in a fixed cell, 6 runs (cell with vacuum): from 16 s (16 atoms, 64 k-points, 4 steps) to 80 s (32 atoms, 32 k-points, 5 steps) on 16 vCPUs (AMD EPYC), summing to 4.1 min.", "r²SCAN single point, 7 runs: from 14 s (16 atoms, 121 k-points, cell with vacuum) to 82 s (32 atoms, 77 k-points, cell with vacuum) on 16 vCPUs, summing to 4.5 min.", "r²SCAN single point, 4 runs: from 19 s (4 atoms, 2,299 k-points) to 43 s (16 atoms, 121 k-points, cell with vacuum) on 4 vCPUs, summing to 1.9 min.", "Together these used 3.1 vCPU-hours.", "These runs were for 6 cuts of its faces together."]}}